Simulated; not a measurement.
{"formula": "Cs2KCrF6", "space_group": "Fm-3m", "property": "infrared spectrum", "method": {"name": "r²SCAN+U (U = 1 eV on Cr), from the harmonic vibrations at Γ and the Born charges, with those charges from Berry phases, and with the electronic permittivity in HSE06", "program": "dft", "known_error": "In our tests of r²SCAN on 200 measured infrared and Raman lines of 41 crystals, half of the frequencies were within 1.6% and nine in ten within 7%, soft ones worst, but no intensity was compared with a measurement; none of those tests was on a magnet."}, "notes": ["In our tests HSE06's electronic permittivity was 5% below the measured one in MnO, and 7 to 25% below PBEsol+U's in four oxides.", "By symmetry, the optical modes are A1g + Eg + 2T2g, seen in Raman spectra alone; 4T1u, seen in infrared spectra alone; and T1g + T2u, seen in neither.", "Only a few kinds of bond are examined in naming a mode's motion, so it may also stretch others.", "The lines are at their harmonic, transverse frequencies. Stability away from Γ wasn't calculated. Intensities are areas, averaged over directions and for a mole of the formula as it's written. A relative one has the largest as 100, and is null where symmetry forbids the line. Only the main shares of the kinetic energy are given.", "The remaining notes are on the crystal's structure and ground state.", "In our tests on five chlorides and bromides, the gap in r²SCAN with a U was up to 1.5 eV too narrow. We have tested no fluoride, whose gap may be several eV too narrow.", "r²SCAN+U can choose the wrong magnetic order, or give one to a crystal that really has none."], "caution": "The crystal's structure or ground state is in some doubt; see the notes after the results.", "structure": {"cell": {"a": 8.994}, "sites": [["Cs", "8c", 0.25, 0.25, 0.25], ["K", "4a", 0, 0, 0], ["Cr", "4b", 0.5, 0.5, 0.5], ["F", "24e", 0.2861, 0, 0]], "relaxed_in": "r²SCAN+U (U = 1 eV on Cr)", "starting_structure": "a measured one from the Crystallography Open Database"}, "values": {"infrared_active_lines": 4, "strongest_line_cm-1": 504, "its_intensity_km_per_mol": 1437, "total_intensity_km_per_mol": 2028, "highest_polar_longitudinal_frequency_cm-1": 565, "lines": [{"frequency_cm-1": 67, "symmetry": "T2g", "relative_intensity": null, "raman_active": true, "kinetic_energy": "Cs 100%"}, {"frequency_cm-1": 79, "symmetry": "T1g", "relative_intensity": null, "raman_active": false, "kinetic_energy": "F 100%", "motion": "turns CrF₆ groups"}, {"frequency_cm-1": 88, "symmetry": "T1u", "relative_intensity": 13, "raman_active": false, "kinetic_energy": "Cs 44%, F 32%"}, {"frequency_cm-1": 165, "symmetry": "T1u", "relative_intensity": 24, "raman_active": false, "kinetic_energy": "K 78%, F 20%"}, {"frequency_cm-1": 190, "symmetry": "T2u", "relative_intensity": null, "raman_active": false, "kinetic_energy": "F 100%", "motion": "bends CrF₆ groups"}, {"frequency_cm-1": 239, "symmetry": "T2g", "relative_intensity": null, "raman_active": true, "kinetic_energy": "F 100%", "motion": "bends CrF₆ groups"}, {"frequency_cm-1": 290, "symmetry": "T1u", "relative_intensity": 4, "raman_active": false, "kinetic_energy": "F 71%, Cr 25%", "motion": "bends CrF₆ groups"}, {"frequency_cm-1": 429, "symmetry": "Eg", "relative_intensity": null, "raman_active": true, "kinetic_energy": "F 100%", "motion": "stretches Cr–F antisymmetrically"}, {"frequency_cm-1": 504, "symmetry": "T1u", "relative_intensity": 100, "raman_active": false, "kinetic_energy": "F 52%, Cr 48%", "motion": "stretches Cr–F antisymmetrically"}, {"frequency_cm-1": 528, "symmetry": "A1g", "relative_intensity": null, "raman_active": true, "kinetic_energy": "F 100%", "motion": "stretches Cr–F symmetrically"}]}, "ground_state": {"method": "r²SCAN+U", "program": "dft", "energy_above_hull_meV_per_atom": 0, "magnetic_order": "ferromagnetic", "kind_of_order_is_decided_in_this_method": false}, "notes_on_the_results": {"notes": ["The Born charges, as means over directions and each element's atoms, are 1.34 for Cs, 1.31 for K, 2.91 for Cr and −1.15 for F. A line's dipole needn't follow from the mean Born charges, since their principal values run from −1.67 to −0.89 for F. A flat surface's strongest phonon polariton, at which the permittivity is −1, lies at 546 cm⁻¹.", "The remaining notes are on the crystal's structure and ground state.", "The magnetic order is undecided, since the lowest states are too close to rank with confidence."]}, "run_times": {"this_property": ["r²SCAN+U finite-difference Γ-point phonons with their ground state (10 atoms, 4×4×4 k-mesh, spin-polarised): 23 s on 16 vCPUs (AMD EPYC).", "r²SCAN+U single point with Berry-phase polarisation, 7 runs (10 atoms, 4×4×4 k-mesh, spin-polarised): 11 to 19 s each on 4 vCPUs, summing to 1.7 min.", "HSE06 single point (10 atoms, 16 k-points, spin-polarised): 15 s on 16 vCPUs (Intel Xeon).", "HSE06 DFPT permittivity and Born charges with their ground state (10 atoms, 16 k-points, further k-points of its own for the field's response, spin-polarised): 73 s on 16 vCPUs (AMD EPYC).", "Together these used 36 vCPU-minutes."]}}